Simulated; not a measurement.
{"material": "amorphous SiO₂/largely crystalline HfO₂ with an oxide layer of 50% Sc and 50% Sr", "family": "dipole layers between amorphous silica and largely crystalline hafnia", "design": {"dopant": "Sr", "codopant": "Sc", "share": 50}, "added_cations_1e14_per_cm2": {"Sc": 3.63, "Sr": 3.63}, "method": "Learned potentials made this structure. NEP89 quenched the two films, and PET-MAD relaxed them, and then, with every mass set to 25 u, melted the middle of the stack at 5000 K, held it at 3200 K for 4.5 ps, cooled it to 1400 K in 9 ps and then to 100 K, and relaxed it. r²SCAN at 500 eV (PAW, Γ point, dipole correction) then relaxed it for up to 12 steps, towards 0.12 eV/Å. Atoms tagged 0 stayed where the potentials put them, and those tagged 2 moved as one body. The undoped stacks' and crystalline oxides' values were calculated beforehand in the DFT code, with the same PAW files. A threshold shift is the vacuum step of a blank, which is the same stack with a layer of HfO₂, less this stack's.", "check_against_measurements": "This method missed its check: for six elements, differences between mean shifts were 0.32 V off, where 0.25 was allowed and predicting no change gives 0.44. That supports a large change's direction, and not its size. The other quantities are unchecked. Measured with Sc alone, in other stacks: −0.05 V for a whole film of its oxide, with fixed charge taken out (Adachi et al., ECS Transactions 11(4), 157, 2007). Measured with Sr alone, in other stacks: the most negative of five caps of unknown dose (Kirsch et al., Applied Physics Letters, 2008), whose shifts were 0.25 to 0.6 V in size (Sivasubramani et al., VLSI Symposium 2007).", "limits": "There is no silicon channel, gate metal or fixed charge, and the layer was put at the interface by hand. The potentials have no explicit long-range electrostatics. PET-MAD's energies favour large dipoles more than r²SCAN's do, so it probably exaggerates differences between layers. The slab's free faces can set its gap. The melt's height is fixed by an assumed volume for each oxide, which the added thickness mostly repeats.", "note": "This is one small glass. Its step scatters from glass to glass by 0.6 to 1.2 V, depending on the layer, so only the mean of many is a prediction. A state's shares are as the DFT code divides it among the atoms, and another division would give other shares.", "zero_of_the_shifts": "The blank only adds HfO₂ to HfO₂, which should shift nothing, yet its vacuum step lies 0.26 ± 0.05 V from that of the stack with no layer, for an unknown cause. So the zero of these shifts is unsure by about that much, and those from the blank were mostly more negative than the measured ones.", "threshold_shift_of_all_cells_V": {"mean": -0.715, "standard_error": 0.079, "cells": 128, "mean_from_the_stack_with_no_layer": -0.45}, "r2SCAN": {"vacuum_step_hafnia_less_silica_eV": -0.403, "slab_gap_eV": 4.297, "highest_filled_state_shares": {"O": 0.95, "Si": 0.0, "Hf": 0.04, "Sr": 0.01, "Sc": 0.0}, "lowest_empty_state_shares": {"O": 0.28, "Si": 0.02, "Hf": 0.1, "Sr": 0.01, "Sc": 0.59}, "threshold_shift_V": -1.156, "largest_force_left_eV_per_angstrom": 0.103, "dopants": {"Sc": {"effective_coordination_number": 4.87, "oxygen_bond_angstrom": 2.06, "share_of_its_oxygens_on_Si": 0.44, "share_of_its_oxygens_on_Hf": 0.56}, "Sr": {"effective_coordination_number": 5.54, "oxygen_bond_angstrom": 2.527, "share_of_its_oxygens_on_Si": 0.37, "share_of_its_oxygens_on_Hf": 0.63}}, "Si_O_Si_bridges": 44, "oxygens_on_one_Si": 8, "O_O_bonds": 0}, "structure_from_the_learned_potentials": {"cell_angstrom": [10.5, 10.5, 29.0], "elements": "O O Si O O O O Si Si O O Si O O O Si O O Si Si Si O O Si O O O Si O O Si Si O O O O O Si Si O O O Si Si O O Si O O Si O O O O O O O O O Si O Si Si O O O O Si Si O O Si O Hf O Hf O Hf Hf O O Hf Hf O O O O Hf O O O O O O O Hf O Hf O Hf O Hf O O Hf O O Hf O O O Hf O Hf O O O O O Hf O O O Hf O O O O Hf Hf O Hf Hf Hf O O O Hf O O O O O Hf Sr O O Sr Sc O Sr O Sc O Sc O Sc O O Sr O O", "tags": "011101000101001110010010000011001100010010101110111010100001101011110111112211121121222211222112111112122111222222221111121112121221121222211222111111111111111111", "positions_angstrom": [[2.293, 9.936, 7.234], [7.787, 0.6, 10.05], [8.102, 7.492, 11.767], [3.455, 4.453, 11.155], [10.026, 10.475, 7.439], [10.154, 5.271, 12.131], [7.614, 9.796, 6.13], [3.198, 8.731, 6.64], [0.568, 2.601, 8.707], [8.168, 4.441, 18.173], [9.346, 1.275, 5.342], [3.798, 1.275, 11.164], [1.461, 1.271, 8.715], [9.196, 4.045, 5.474], [4.184, 1.6, 12.642], [6.207, 6.559, 9.793], [10.083, 5.903, 14.7], [6.15, 9.936, 8.286], [1.002, 10.329, 8.134], [7.265, 3.058, 12.945], [3.392, 6.002, 7.516], [3.493, 7.612, 7.792], [8.367, 4.036, 13.755], [0.441, 7.893, 5.839], [5.853, 1.203, 6.324], [0.282, 7.858, 7.481], [1.754, 5.787, 7.582], [6.083, 5.442, 6.781], [7.71, 6.969, 10.282], [5.12, 0.245, 10.6], [0.398, 6.431, 8.291], [9.341, 2.633, 6.263], [8.039, 2.623, 11.579], [3.749, 2.339, 9.92], [2.081, 8.043, 5.568], [0.166, 2.857, 7.165], [4.703, 9.292, 6.158], [3.157, 3.83, 9.682], [6.062, 10.117, 6.67], [10.09, 9.16, 5.258], [5.197, 7.736, 10.249], [6.029, 2.026, 8.785], [3.028, 6.924, 13.298], [9.2, 10.286, 6.034], [0.766, 9.594, 9.634], [1.556, 3.708, 9.379], [0.92, 10.327, 11.123], [9.614, 5.577, 7.696], [10.102, 0.923, 11.222], [4.843, 4.835, 11.927], [9.628, 2.652, 9.456], [6.267, 6.156, 8.224], [1.794, 6.835, 12.178], [4.55, 5.86, 6.315], [0.671, 9.677, 12.551], [10.116, 6.56, 5.328], [7.469, 5.895, 6.008], [5.995, 3.833, 6.785], [8.076, 2.392, 7.243], [6.268, 0.567, 9.442], [7.183, 8.777, 12.17], [9.087, 5.544, 6.119], [8.878, 1.733, 10.519], [3.85, 4.76, 8.486], [9.714, 7.772, 11.7], [4.264, 5.86, 13.033], [7.964, 6.424, 12.994], [0.362, 6.595, 11.48], [6.465, 2.39, 7.267], [7.206, 1.813, 13.963], [0.521, 6.458, 9.873], [9.198, 5.448, 13.465], [4.512, 4.702, 18.079], [8.214, 0.816, 19.66], [4.675, 0.553, 21.732], [8.167, 1.814, 23.311], [3.745, 8.372, 13.039], [1.161, 6.007, 19.578], [2.894, 3.354, 18.285], [6.413, 2.966, 23.74], [10.136, 3.695, 16.233], [6.469, 8.922, 18.074], [9.913, 4.4, 22.209], [9.931, 1.911, 19.804], [4.674, 5.802, 21.727], [9.92, 0.524, 23.685], [1.164, 0.558, 21.728], [4.669, 7.062, 23.308], [1.024, 9.777, 18.104], [8.357, 9.908, 18.26], [9.923, 8.215, 23.738], [8.171, 8.53, 21.925], [4.672, 8.529, 21.92], [6.453, 9.913, 20.029], [0.865, 6.992, 17.542], [4.668, 1.815, 23.311], [6.508, 1.996, 19.528], [4.502, 6.004, 19.63], [9.752, 8.974, 16.2], [6.202, 3.498, 18.133], [2.846, 1.932, 19.719], [1.165, 1.815, 23.31], [5.21, 7.398, 18.44], [1.164, 3.282, 21.919], [1.166, 7.066, 23.305], [6.812, 9.612, 16.217], [1.122, 1.968, 17.852], [9.91, 3.328, 18.354], [6.424, 0.524, 23.683], [4.667, 3.276, 21.916], [2.917, 5.773, 23.67], [9.92, 9.652, 22.212], [8.163, 5.808, 21.728], [2.916, 4.396, 22.206], [8.165, 3.281, 21.921], [1.159, 5.806, 21.725], [2.884, 4.577, 20.054], [2.801, 7.099, 19.67], [4.546, 2.2, 17.867], [9.968, 8.489, 18.23], [2.946, 9.971, 20.08], [2.917, 8.212, 23.736], [7.957, 7.408, 18.352], [4.618, 0.781, 19.534], [9.913, 4.606, 20.055], [6.418, 5.773, 23.684], [6.386, 4.969, 19.989], [6.417, 8.214, 23.742], [1.076, 2.028, 15.867], [6.423, 9.648, 22.214], [8.175, 0.557, 21.73], [1.196, 0.583, 19.603], [8.27, 5.898, 19.592], [6.416, 4.399, 22.211], [8.541, 1.879, 17.537], [9.915, 2.966, 23.738], [2.917, 0.523, 23.679], [8.169, 7.062, 23.312], [2.916, 2.964, 23.736], [4.787, 10.085, 18.0], [9.95, 9.861, 20.123], [1.17, 8.532, 21.914], [9.914, 5.774, 23.68], [2.92, 9.648, 22.211], [8.826, 10.433, 13.138], [2.37, 3.596, 16.028], [10.008, 7.121, 19.804], [3.026, 8.535, 17.836], [5.158, 8.896, 11.766], [5.836, 5.292, 10.737], [1.271, 9.114, 14.751], [9.745, 1.238, 15.094], [8.546, 10.481, 16.371], [2.354, 0.694, 15.337], [8.35, 2.878, 15.641], [2.436, 0.41, 11.077], [1.01, 5.46, 16.066], [1.141, 4.562, 18.134], [5.827, 3.786, 12.732], [4.603, 1.881, 15.038], [6.498, 3.282, 16.209], [2.365, 6.78, 14.779]]}, "structure_after_r2SCAN": {"cell_angstrom": [10.5, 10.5, 29.0], "elements": "O O Si O O O O Si Si O O Si O O O Si O O Si Si Si O O Si O O O Si O O Si Si O O O O O Si Si O O O Si Si O O Si O O Si O O O O O O O O O Si O Si Si O O O O Si Si O O Si O Hf O Hf O Hf Hf O O Hf Hf O O O O Hf O O O O O O O Hf O Hf O Hf O Hf O O Hf O O Hf O O O Hf O Hf O O O O O Hf O O O Hf O O O O Hf Hf O Hf Hf Hf O O O Hf O O O O O Hf Sr O O Sr Sc O Sr O Sc O Sc O Sc O O Sr O O", "tags": "011101000101001110010010000011001100010010101110111010100001101011110111112211121121222211222112111112122111222222221111121112121221121222211222111111111111111111", "positions_angstrom": [[2.293, 9.936, 7.234], [7.816, 0.561, 10.008], [8.098, 7.486, 11.69], [3.46, 4.471, 11.157], [10.026, 10.475, 7.439], [10.159, 5.272, 12.02], [7.614, 9.796, 6.13], [3.198, 8.731, 6.64], [0.568, 2.601, 8.707], [8.285, 4.528, 17.805], [9.346, 1.275, 5.342], [3.859, 1.248, 11.173], [1.461, 1.271, 8.715], [9.196, 4.045, 5.474], [4.333, 1.415, 12.654], [6.215, 6.549, 9.785], [10.061, 5.976, 14.534], [6.15, 9.936, 8.286], [1.002, 10.329, 8.134], [7.269, 3.013, 12.836], [3.392, 6.002, 7.516], [3.493, 7.612, 7.792], [8.389, 4.025, 13.583], [0.441, 7.893, 5.839], [5.853, 1.203, 6.324], [0.282, 7.858, 7.481], [1.754, 5.787, 7.582], [6.083, 5.442, 6.781], [7.733, 6.971, 10.204], [5.134, 0.221, 10.541], [0.398, 6.431, 8.291], [9.341, 2.633, 6.263], [7.99, 2.66, 11.426], [3.792, 2.354, 9.963], [2.081, 8.043, 5.568], [0.166, 2.857, 7.165], [4.703, 9.292, 6.158], [3.17, 3.828, 9.695], [6.062, 10.117, 6.67], [10.09, 9.16, 5.258], [5.21, 7.716, 10.264], [6.029, 2.026, 8.785], [3.083, 6.933, 13.214], [9.2, 10.286, 6.034], [0.802, 9.582, 9.614], [1.572, 3.695, 9.382], [0.961, 10.34, 11.085], [9.614, 5.577, 7.696], [10.115, 0.904, 11.19], [4.882, 4.825, 11.892], [9.634, 2.645, 9.439], [6.267, 6.156, 8.224], [1.83, 6.834, 12.121], [4.55, 5.86, 6.315], [0.74, 9.641, 12.486], [10.116, 6.56, 5.328], [7.469, 5.895, 6.008], [5.995, 3.833, 6.785], [8.076, 2.392, 7.243], [6.292, 0.566, 9.428], [7.189, 8.771, 12.096], [9.087, 5.544, 6.119], [8.886, 1.711, 10.487], [3.85, 4.76, 8.486], [9.711, 7.786, 11.687], [4.351, 5.924, 12.947], [7.917, 6.388, 12.868], [0.379, 6.622, 11.456], [6.465, 2.39, 7.267], [7.339, 1.732, 13.8], [0.549, 6.505, 9.855], [9.178, 5.456, 13.333], [4.618, 4.818, 17.698], [8.327, 0.932, 19.287], [4.768, 0.674, 21.35], [8.26, 1.936, 22.929], [3.746, 8.41, 13.013], [1.25, 6.144, 19.228], [3.008, 3.474, 17.915], [6.506, 3.087, 23.358], [10.269, 3.756, 15.944], [6.532, 9.041, 17.699], [10.006, 4.521, 21.827], [10.04, 2.025, 19.51], [4.767, 5.924, 21.345], [10.013, 0.645, 23.304], [1.256, 0.679, 21.346], [4.762, 7.183, 22.927], [1.069, 9.882, 17.701], [8.41, 9.986, 17.906], [10.016, 8.336, 23.356], [8.263, 8.652, 21.543], [4.765, 8.65, 21.538], [6.51, 10.007, 19.624], [0.928, 7.115, 17.215], [4.761, 1.936, 22.93], [6.614, 2.105, 19.191], [4.591, 6.11, 19.255], [9.729, 9.042, 15.817], [6.306, 3.614, 17.811], [2.941, 2.042, 19.352], [1.258, 1.936, 22.928], [5.284, 7.531, 18.074], [1.257, 3.403, 21.537], [1.259, 7.187, 22.923], [6.839, 9.867, 15.823], [1.204, 2.068, 17.536], [10.042, 3.424, 18.055], [6.516, 0.645, 23.301], [4.76, 3.398, 21.535], [3.009, 5.894, 23.289], [10.013, 9.773, 21.83], [8.256, 5.929, 21.346], [3.008, 4.517, 21.824], [8.257, 3.402, 21.539], [1.251, 5.927, 21.343], [2.992, 4.702, 19.678], [2.897, 7.212, 19.31], [4.662, 2.308, 17.552], [10.018, 8.583, 17.887], [3.043, 10.074, 19.675], [3.01, 8.334, 23.355], [8.019, 7.506, 17.971], [4.706, 0.893, 19.168], [10.008, 4.734, 19.692], [6.511, 5.894, 23.302], [6.479, 5.086, 19.604], [6.51, 8.335, 23.36], [1.255, 2.086, 15.548], [6.516, 9.769, 21.832], [8.268, 0.678, 21.348], [1.288, 0.688, 19.22], [8.358, 6.002, 19.212], [6.509, 4.52, 21.829], [8.673, 1.944, 17.284], [10.008, 3.088, 23.356], [3.01, 0.644, 23.297], [8.262, 7.184, 22.931], [3.009, 3.085, 23.354], [4.866, 10.236, 17.564], [10.035, 9.968, 19.73], [1.262, 8.653, 21.533], [10.006, 5.895, 23.299], [3.013, 9.769, 21.83], [8.929, 10.249, 13.087], [2.463, 3.685, 15.768], [10.072, 7.24, 19.454], [3.109, 8.663, 17.511], [5.171, 8.923, 11.752], [5.861, 5.25, 10.679], [1.369, 9.107, 14.684], [9.908, 1.319, 14.851], [8.637, 10.616, 16.063], [2.502, 0.654, 15.266], [8.51, 2.935, 15.411], [2.457, 0.453, 11.053], [1.085, 5.51, 15.813], [1.242, 4.678, 17.813], [5.833, 3.743, 12.668], [4.994, 1.295, 15.151], [6.633, 3.266, 15.929], [2.428, 6.759, 14.681]]}, "run_times": ["melt and quench of 2 cells with the learned potential PET-MAD, 64 runs (162 atoms): 1,805 to 4,701 s each on 4 vCPUs (AMD EPYC, Intel Xeon).", "r²SCAN relaxation, 128 runs (162 atoms): 118 to 1,779 s each on 16 vCPUs (AMD EPYC, Intel Xeon).", "HSE06 single point, 4 runs (162 atoms): 430 to 992 s each on 16 vCPUs (AMD EPYC, Intel Xeon)."]}